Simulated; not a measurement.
{"material": "amorphous SiO₂/largely crystalline HfO₂ with an oxide layer of 75% Eu and 25% Rb", "family": "dipole layers between amorphous silica and largely crystalline hafnia", "design": {"dopant": "Rb", "codopant": "Eu", "share": 75}, "added_cations_1e14_per_cm2": {"Eu": 5.44, "Rb": 1.81}, "method": "Learned potentials made this structure. NEP89 quenched the two films, and PET-MAD relaxed them, and then, with every mass set to 25 u, melted the middle of the stack at 5000 K, held it at 3200 K for 4.5 ps, cooled it to 1400 K in 9 ps and then to 100 K, and relaxed it. r²SCAN in VASP at 420 eV (PAW, Γ point, dipole correction) then relaxed it for up to 12 steps, towards 0.12 eV/Å. Atoms tagged 0 stayed where the potentials put them, and those tagged 2 moved as one body. A threshold shift is the vacuum step of a blank, which is the same stack with a layer of HfO₂, less this stack's. The learned potential is poor for open 4f shells, so it melted Y in place of Eu, and only the DFT relaxation tells the two apart. There Eu is trivalent, with its 4f electrons held in the core, so their levels are left out of the gap. Our DFT code has no PAW file of Eu, Gd or Yb with 4f in the core, so VASP calculated these cells. The undoped ones are our DFT code's.", "check_against_measurements": "This method missed its check: for six elements, differences between mean shifts were 0.32 V off, where 0.25 was allowed and predicting no change gives 0.44. That supports a large change's direction, and not its size. The other quantities are unchecked. No measured shift was compared for Eu. No measured shift was compared for Rb.", "limits": "There is no silicon channel, gate metal or fixed charge, and the layer was put at the interface by hand. The potentials have no explicit long-range electrostatics. PET-MAD's energies favour large dipoles more than r²SCAN's do, so it probably exaggerates differences between layers. The slab's free faces can set its gap. The melt's height is fixed by an assumed volume for each oxide, which the added thickness mostly repeats.", "note": "This is one small glass. Its step scatters from glass to glass by 0.6 to 1.2 V, depending on the layer, so only the mean of many is a prediction. A state's shares are of its weight inside VASP's PAW spheres, and another division would give other shares.", "zero_of_the_shifts": "The blank only adds HfO₂ to HfO₂, which should shift nothing, yet its vacuum step lies 0.26 ± 0.05 V from that of the stack with no layer, for an unknown cause. So the zero of these shifts is unsure by about that much, and those from the blank were mostly more negative than the measured ones.", "threshold_shift_of_all_cells_V": {"mean": -0.809, "standard_error": 0.083, "cells": 127, "mean_from_the_stack_with_no_layer": -0.547}, "r2SCAN": {"vacuum_step_hafnia_less_silica_eV": -1.171, "slab_gap_eV": 4.207, "highest_filled_state_shares": {"Si": 0.0, "O": 0.86, "Hf": 0.01, "Eu": 0.12, "Rb": 0.0}, "lowest_empty_state_shares": {"Si": 0.0, "O": 0.14, "Hf": 0.86, "Eu": 0.0, "Rb": 0.0}, "threshold_shift_V": -0.434, "largest_force_left_eV_per_angstrom": 0.107, "dopants": {"Eu": {"effective_coordination_number": 5.24, "oxygen_bond_angstrom": 2.311, "share_of_its_oxygens_on_Si": 0.65, "share_of_its_oxygens_on_Hf": 0.4}, "Rb": {"effective_coordination_number": 6.67, "oxygen_bond_angstrom": 3.028, "share_of_its_oxygens_on_Si": 0.69, "share_of_its_oxygens_on_Hf": 0.44}}, "Si_O_Si_bridges": 41, "oxygens_on_one_Si": 14, "O_O_bonds": 0}, "structure_from_the_learned_potentials": {"cell_angstrom": [10.5, 10.5, 29.0], "elements": "Si Si O O Si O O Si O Si Si Si O O O O Si Si O O O O Si O O O O O Si O Si O O O O O Si O Si O Si O O O O O O O O O Si O Si Si Si Si O Si O O O O O Si Si O O O O O O Si O Hf O Hf O O O O O O O O O Hf O Hf Hf O O O O O O Hf Hf O Hf Hf O O O O O O Hf Hf O Hf Hf Hf O O Hf O Hf O O Hf O Hf O O Hf Hf O Hf O O O O O O Hf O O O O Hf O Hf O O Eu Eu O O O Eu O Eu O O O Rb Eu O Rb Eu O O", "tags": "011000010001101000101101010110100101011010111000000101110001111011010101222121111121211212211212111121122221112122212222222212112221112211221111111111111111111111", "positions_angstrom": [[4.136, 7.156, 6.204], [8.768, 0.336, 13.289], [7.921, 3.834, 11.391], [8.192, 3.64, 8.523], [0.783, 10.255, 5.856], [3.46, 0.611, 8.889], [5.888, 6.121, 8.423], [2.721, 6.498, 10.636], [10.328, 5.417, 7.801], [1.398, 2.364, 6.35], [1.23, 7.497, 5.776], [6.698, 9.613, 11.354], [10.292, 10.255, 13.126], [1.045, 3.868, 5.926], [3.826, 2.33, 10.549], [9.166, 0.664, 8.722], [3.33, 0.616, 7.281], [4.938, 7.411, 8.82], [5.587, 0.111, 10.593], [4.761, 0.127, 6.742], [6.575, 2.986, 13.394], [3.552, 4.679, 14.294], [5.347, 4.935, 7.401], [3.141, 10.299, 11.502], [4.253, 4.158, 8.31], [7.885, 0.096, 11.932], [7.31, 9.97, 6.958], [2.342, 7.377, 11.924], [8.824, 7.462, 10.432], [4.71, 5.647, 6.085], [8.724, 4.144, 9.993], [0.608, 2.029, 7.731], [0.932, 1.259, 5.221], [0.72, 0.8, 10.237], [3.703, 7.352, 7.763], [1.391, 6.598, 9.703], [5.804, 9.42, 7.026], [5.961, 5.357, 13.05], [9.427, 5.782, 14.613], [8.168, 1.87, 6.576], [10.393, 1.669, 9.186], [9.794, 10.191, 6.453], [8.853, 1.887, 13.801], [5.55, 4.088, 10.818], [4.75, 6.978, 14.641], [0.265, 6.257, 5.332], [1.03, 7.616, 7.405], [5.348, 8.243, 5.958], [2.071, 10.156, 6.875], [5.714, 8.797, 8.53], [7.937, 3.423, 6.949], [10.025, 3.106, 10.011], [8.584, 0.428, 7.2], [4.018, 0.672, 10.418], [4.172, 3.844, 9.997], [4.998, 5.358, 14.443], [6.418, 3.913, 6.772], [10.377, 4.962, 6.239], [2.784, 7.264, 5.348], [4.171, 7.231, 10.229], [9.826, 7.97, 11.554], [8.821, 5.784, 10.19], [8.49, 7.05, 14.146], [0.256, 6.779, 8.57], [6.488, 4.077, 12.155], [7.423, 8.342, 10.534], [2.973, 2.084, 6.652], [9.57, 7.797, 8.999], [0.846, 8.879, 5.005], [3.052, 4.88, 10.627], [8.918, 4.305, 5.994], [7.8, 2.946, 14.535], [3.574, 0.35, 23.931], [10.194, 7.348, 22.467], [6.06, 2.098, 22.167], [8.846, 5.42, 19.721], [6.058, 5.597, 22.174], [2.297, 7.049, 19.866], [4.932, 5.71, 18.217], [9.986, 3.754, 20.305], [4.807, 7.384, 20.326], [2.025, 1.761, 18.723], [0.809, 9.096, 22.175], [10.027, 10.448, 16.285], [0.807, 5.599, 22.18], [0.824, 7.385, 18.576], [6.954, 8.636, 16.768], [2.281, 2.099, 23.559], [6.147, 7.552, 18.272], [8.823, 3.847, 23.936], [8.784, 2.103, 21.971], [9.797, 7.302, 20.275], [10.025, 0.382, 20.357], [3.537, 2.105, 21.975], [7.873, 0.417, 18.93], [10.194, 3.848, 22.464], [3.768, 2.28, 19.654], [2.077, 7.275, 17.018], [0.926, 3.593, 18.355], [8.79, 2.036, 19.772], [6.059, 9.097, 22.172], [2.204, 0.006, 16.61], [10.014, 2.047, 18.143], [3.535, 9.096, 21.978], [3.572, 3.847, 23.933], [8.781, 5.597, 21.979], [2.28, 5.597, 23.564], [3.544, 9.004, 19.843], [7.138, 8.317, 19.707], [8.834, 9.223, 19.861], [2.28, 9.096, 23.562], [0.744, 0.263, 17.94], [8.823, 0.35, 23.926], [8.821, 7.348, 23.937], [7.529, 9.096, 23.56], [4.381, 8.682, 17.998], [10.197, 0.348, 22.458], [6.382, 3.846, 23.985], [3.532, 5.597, 21.977], [7.531, 2.099, 23.556], [3.572, 7.347, 23.932], [4.947, 0.348, 22.461], [6.384, 0.35, 23.985], [1.132, 3.846, 23.991], [3.744, 5.602, 19.879], [7.529, 5.596, 23.562], [7.644, 3.597, 19.136], [6.199, 4.207, 17.66], [1.134, 0.349, 23.985], [1.131, 7.35, 23.995], [6.381, 7.348, 23.988], [2.464, 4.097, 19.528], [4.366, 0.362, 20.214], [4.927, 2.728, 18.072], [4.943, 3.847, 22.46], [8.783, 9.094, 21.977], [1.56, 4.011, 16.613], [1.772, 9.375, 19.067], [0.809, 2.1, 22.172], [4.944, 7.346, 22.461], [4.838, 3.902, 20.418], [3.202, 8.902, 16.241], [10.449, 5.497, 18.507], [9.981, 8.922, 18.239], [3.767, 8.635, 13.084], [6.662, 8.19, 14.604], [1.992, 8.386, 14.578], [10.19, 6.572, 15.872], [8.088, 9.945, 14.494], [10.266, 8.705, 14.931], [7.301, 2.318, 15.954], [7.941, 0.282, 16.692], [5.811, 4.756, 15.746], [0.24, 5.328, 13.782], [5.918, 8.889, 12.571], [3.887, 2.093, 15.52], [1.803, 5.725, 15.308], [4.549, 9.566, 14.959], [1.134, 3.1, 12.384], [0.852, 9.468, 11.341], [8.504, 4.402, 14.783], [7.486, 5.945, 18.286]]}, "structure_after_r2SCAN": {"cell_angstrom": [10.5, 10.5, 29.0], "elements": "Si Si O O Si O O Si O Si Si Si O O O O Si Si O O O O Si O O O O O Si O Si O O O O O Si O Si O Si O O O O O O O O O Si O Si Si Si Si O Si O O O O O Si Si O O O O O O Si O Hf O Hf O O O O O O O O O Hf O Hf Hf O O O O O O Hf Hf O Hf Hf O O O O O O Hf Hf O Hf Hf Hf O O Hf O Hf O O Hf O Hf O O Hf Hf O Hf O O O O O O Hf O O O O Hf O Hf O O Eu Eu O O O Eu O Eu O O O Rb Eu O Rb Eu O O", "tags": "011000010001101000101101010110100101011010111000000101110001111011010101222121111121211212211212111121122221112122212222222212112221112211221111111111111111111111", "positions_angstrom": [[4.136, 7.156, 6.204], [8.829, 0.25, 13.12], [8.029, 3.829, 11.317], [8.192, 3.64, 8.523], [0.783, 10.255, 5.856], [3.46, 0.611, 8.889], [5.888, 6.121, 8.423], [2.723, 6.413, 10.624], [10.328, 5.417, 7.801], [1.398, 2.364, 6.35], [1.23, 7.497, 5.776], [6.766, 9.618, 11.204], [10.378, 10.261, 12.969], [1.045, 3.868, 5.926], [3.893, 2.319, 10.546], [9.166, 0.664, 8.722], [3.33, 0.616, 7.281], [4.938, 7.411, 8.82], [5.642, 0.134, 10.495], [4.761, 0.127, 6.742], [6.616, 2.986, 13.244], [3.794, 4.406, 13.846], [5.347, 4.935, 7.401], [3.196, 10.3, 11.438], [4.253, 4.158, 8.31], [7.974, 0.094, 11.734], [7.31, 9.97, 6.958], [2.335, 7.192, 11.957], [8.833, 7.455, 10.391], [4.71, 5.647, 6.085], [8.816, 4.152, 9.937], [0.608, 2.029, 7.731], [0.932, 1.259, 5.221], [0.756, 0.781, 10.189], [3.703, 7.352, 7.763], [1.41, 6.59, 9.682], [5.804, 9.42, 7.026], [6.171, 5.432, 12.855], [9.636, 5.66, 14.33], [8.168, 1.87, 6.576], [10.411, 1.66, 9.171], [9.794, 10.191, 6.453], [8.842, 1.783, 13.681], [5.633, 4.082, 10.702], [4.664, 6.806, 14.414], [0.265, 6.257, 5.332], [1.03, 7.616, 7.405], [5.348, 8.243, 5.958], [2.071, 10.156, 6.875], [5.714, 8.797, 8.53], [7.937, 3.423, 6.949], [10.103, 3.114, 9.955], [8.584, 0.428, 7.2], [4.074, 0.68, 10.38], [4.214, 3.818, 9.972], [5.118, 5.235, 14.171], [6.418, 3.913, 6.772], [10.377, 4.962, 6.239], [2.784, 7.264, 5.348], [4.151, 7.234, 10.229], [9.766, 7.936, 11.574], [8.875, 5.797, 10.09], [8.692, 6.929, 13.926], [0.256, 6.779, 8.57], [6.591, 4.086, 12.014], [7.442, 8.332, 10.377], [2.973, 2.084, 6.652], [9.639, 7.86, 9.009], [0.846, 8.879, 5.005], [3.085, 4.825, 10.593], [8.918, 4.305, 5.994], [7.869, 2.936, 14.348], [3.924, 0.171, 23.481], [10.543, 7.168, 22.017], [6.41, 1.919, 21.717], [9.134, 5.258, 19.299], [6.407, 5.418, 21.724], [2.63, 6.903, 19.492], [5.211, 5.498, 17.842], [10.271, 3.606, 19.904], [5.144, 7.204, 19.881], [2.283, 1.611, 18.316], [1.158, 8.917, 21.725], [9.998, 10.454, 16.11], [1.156, 5.419, 21.73], [1.134, 7.188, 18.214], [7.18, 8.408, 16.508], [2.63, 1.92, 23.109], [6.397, 7.271, 17.977], [9.172, 3.668, 23.486], [9.133, 1.924, 21.521], [10.183, 7.12, 19.877], [10.398, 0.184, 19.869], [3.886, 1.926, 21.525], [8.131, 0.203, 18.68], [10.543, 3.669, 22.014], [4.03, 2.095, 19.242], [2.38, 7.048, 16.684], [1.222, 3.457, 17.903], [9.097, 1.888, 19.395], [6.408, 8.918, 21.722], [2.234, -0.112, 16.206], [10.281, 1.972, 17.786], [3.884, 8.917, 21.528], [3.921, 3.668, 23.483], [9.13, 5.418, 21.529], [2.629, 5.417, 23.114], [3.817, 8.815, 19.43], [7.59, 7.872, 19.359], [9.142, 9.002, 19.434], [2.629, 8.917, 23.112], [0.902, 0.148, 17.632], [9.172, 0.171, 23.476], [9.17, 7.168, 23.487], [7.878, 8.917, 23.11], [4.679, 8.507, 17.641], [10.546, 0.169, 22.008], [6.731, 3.667, 23.535], [3.881, 5.418, 21.527], [7.88, 1.92, 23.106], [3.92, 7.168, 23.482], [5.296, 0.169, 22.011], [6.733, 0.17, 23.535], [1.481, 3.667, 23.541], [4.031, 5.407, 19.46], [7.878, 5.417, 23.112], [7.924, 3.379, 18.768], [6.498, 3.954, 17.272], [1.483, 0.17, 23.535], [1.48, 7.171, 23.545], [6.73, 7.169, 23.538], [2.755, 3.94, 19.082], [4.65, 0.18, 19.773], [5.192, 2.497, 17.68], [5.292, 3.668, 22.01], [9.132, 8.915, 21.527], [1.842, 3.878, 16.166], [2.094, 9.188, 18.568], [1.158, 1.92, 21.722], [5.293, 7.166, 22.011], [5.128, 3.716, 19.986], [3.324, 8.79, 16.033], [10.723, 5.32, 18.104], [10.285, 8.682, 17.796], [3.847, 8.593, 12.886], [6.769, 7.916, 14.35], [2.092, 8.328, 14.378], [10.436, 6.398, 15.582], [8.15, 9.789, 14.254], [10.352, 8.607, 14.841], [7.373, 2.414, 15.82], [7.872, 0.169, 16.435], [5.998, 4.716, 15.434], [0.378, 5.19, 13.413], [6.026, 8.863, 12.41], [3.944, 1.969, 15.2], [2.084, 5.68, 14.815], [4.708, 9.431, 14.81], [1.201, 2.78, 12.403], [0.885, 9.362, 11.202], [8.682, 4.317, 14.548], [7.754, 5.673, 17.856]]}, "run_times": ["melt and quench of 2 cells with the learned potential PET-MAD, 64 runs (162 atoms): 2,958 to 5,435 s each on 4 vCPUs (AMD EPYC, Intel Xeon).", "r²SCAN relaxation in VASP, 127 runs (162 atoms): 1,085 to 6,194 s each on 16 vCPUs (AMD EPYC, Intel Xeon).", "HSE06 single point in VASP, 4 runs (162 atoms): 1,265 to 1,934 s each on 16 vCPUs (AMD EPYC, Intel Xeon)."]}